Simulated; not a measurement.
{"formula": "ScInSe2", "space_group": "R3m", "property": "band gap under pressure", "method": {"name": "r²SCAN+rVV10, from cells of slightly less and more volume with the shape and atoms relaxed, at 0 K", "program": "dft", "known_error": "In our tests of r²SCAN on nine mostly stiff crystals without moments, the gap's dE/d ln V was on average 1.0 eV from the measured one and its dE/dP 7 meV per GPa, though a soft crystal's error per GPa can be many times that."}, "caution": "The crystal's structure or ground state is in some doubt; see the notes after the results.", "structure": {"cell": {"a": 3.869, "c": 23.192}, "sites": [["Sc", "3a", 0, 0, 0], ["In", "3a", 0, 0, 0.168], ["Se", "3a", 0, 0, 0.3999], ["Se", "3a", 0, 0, 0.6007]], "relaxed_in": "r²SCAN+rVV10", "starting_structure": "a calculated one from the Alexandria database"}, "values": {"gap_slope_with_pressure_meV_per_GPa": null, "gap_slope_with_log_volume_eV": null, "least_direct_gap_slope_with_log_volume_eV": null, "hydrostatic_bulk_modulus_GPa": 45.8}, "ground_state": {"method": "r²SCAN+rVV10", "program": "dft", "energy_above_hull_meV_per_atom": 46, "band_gap_eV": 0.07, "magnetic_order": "none"}, "notes_on_the_results": {"notes": ["With 1% less and more volume (steps of 0.01 in ln V), and the shape and atoms relaxed, the pressure changes by +0.46 and −0.45 GPa, which is a bulk modulus of 45.8 GPa. Each 1% of volume changes a by 0.36% and c by 0.27%.", "The r²SCAN+rVV10 gap falls under 0.05 eV, which counts as none, when squeezed, so no slope is given. From the squeezed cell to the stretched one, the conduction bands begin 0.023, 0.069 and 0.115 eV above the top of the valence bands.", "The remaining notes are on the crystal's structure and ground state.", "Another structure of this formula, one built by analogy with a form of TlScSe₂, in space group R-3m, lies 10 meV per atom below the crystal.", "In r²SCAN+rVV10, a gap as narrow as this crystal's is often half the real one, or less."]}, "run_times": {"this_property": ["r²SCAN+rVV10 relaxation in a fixed cell, 5 runs (4 atoms, 400 k-points): from 8 s (1 step) to 15 s (5 steps) on 4 vCPUs (AMD EPYC), summing to 52 s.", "r²SCAN+rVV10 single point with band energies, 3 runs (4 atoms): from 9 s (256 k-points, bands at 150 k-points) to 14 s (400 k-points, bands at 276 k-points) on 4 vCPUs (AMD EPYC), summing to 36 s.", "Together these used 5.9 vCPU-minutes."]}}